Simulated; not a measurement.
{"formula": "ScZr2", "space_group": "Cmcm", "property": "plasma frequency and Fermi velocity", "method": {"name": "r²SCAN", "program": "The DFT code and BoltzTraP2 26.3.1", "known_error": "In our tests on 28 metals, its plasma frequencies missed the measured ones by 13% in the median and were mostly too high, most of all in the magnets Fe and FeSn, at 1.7 and 2.6 times the measured."}, "notes": ["BoltzTraP2 interpolated the bands from 651 irreducible k-points. The sums over the Fermi surface are at 300 K, without spin–orbit coupling. The plasma frequency is Drude's, unscreened. All electrons are taken to have one mean free path λ, which isn't calculated. Correlations that make electrons heavier are left out."], "caution": "The crystal's structure or ground state is in some doubt; see the notes after the results.", "values": {"plasma_frequency_eV": 2.99, "rms_fermi_velocity_1e5_m_per_s": 2.82, "resistivity_times_mean_free_path_1e-16_ohm_m2": 17.3, "lowest_plasma_frequency_eV": 2.47, "highest_plasma_frequency_eV": 3.51, "resistivity_times_mean_free_path_along_best_axis_1e-16_ohm_m2": 13.2, "resistivity_times_mean_free_path_along_worst_axis_1e-16_ohm_m2": 26.8}, "structure": {"cell": {"a": 3.271, "b": 16.955, "c": 5.127}, "sites": [["Sc", "4c", 0, 0.1116, 0.25], ["Zr", "4c", 0, 0.4439, 0.25], ["Zr", "4c", 0, 0.7785, 0.25]], "relaxed_in": "r²SCAN", "starting_structure": "a calculated one from the Open Quantum Materials Database"}, "ground_state": {"method": "r²SCAN", "program": "dft", "energy_above_hull_meV_per_atom": 17, "magnetic_order": "none"}, "notes_on_the_results": {"notes": ["The plasma frequency is 3.51 eV along a, 2.88 along c and 2.47 along b, with a root mean square of 2.99. On their own k-mesh, these sums have 1.01 states per eV and atom at the Fermi level.", "The resistivity times λ is 13.2 × 10⁻¹⁶ Ω m² along a, 16.5 along c and 26.8 along b, with a harmonic mean of 17.3.", "The remaining notes are on the crystal's structure and ground state.", "Another structure of this formula, one from OQMD in space group Cmcm too but with its atoms arranged differently, lies 9 meV per atom below the crystal."]}, "run_times": {"this_property": ["r²SCAN single point with band energies (6 atoms, 336 k-points, bands at 108 k-points): 32 s on 4 vCPUs (Intel Xeon).", "r²SCAN single point with band energies, 4 runs (6 atoms, 336 k-points): from 4 s (bands at 265 k-points) to 15 s (bands at 320 k-points) on 16 vCPUs, summing to 37 s.", "BoltzTraP2, band interpolation and Boltzmann transport, 3 runs (6 atoms): from 4 s (8 bands, 108 irreducible k-points) to 5 s (9 bands, 651 irreducible k-points) on 4 vCPUs (Intel Xeon), summing to 13 s.", "Together these used 13 vCPU-minutes."]}}